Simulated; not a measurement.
{"formula": "KCrSn2Br8", "space_group": "P-1", "property": "relaxed structure and formation energy", "method": {"name": "r²SCAN+U+rVV10 (U = 1 eV on Cr)", "program": "dft", "known_error": "On oxides and halides with a U in our tests, it missed measured formation enthalpies by 0.03 eV per atom and volumes by 2% on average. Its competing phases and elements may have used any of our builds. Put on one zero, their energies agreed within 0.13 meV per atom in nine of ten, but about one magnetic run in fifty ended in another state."}, "notes": ["The values with spin–orbit coupling rest on a further run, with no atom moved and the spins started along c. All the others leave it out.", "The hull is built from a list of measured and predicted phases of these elements, in the same method. Most of those were relaxed by a learned potential and then loosely by DFT, which in a few left the potential's cell as it was.", "The energies of the metals with a U, and of O₂, F₂ and Cl₂, each have a shift that is fitted to measured formation enthalpies.", "A label such as Br1 counts that element's sites, in the structure's order.", "The formation energy is relative to bcc K, Cr's fitted energy, grey Sn and solid Br₂.", "Our list of phases has no other structure of this formula, so none was compared.", "In our tests on five chlorides and bromides, the gap in r²SCAN with a U was up to 1.5 eV too narrow.", "r²SCAN+U+rVV10 can choose the wrong magnetic order, or give one to a crystal that really has none."], "caution": "Some of these results are doubtful; see the notes after them.", "values": {"formation_energy_eV_per_atom": -1.046, "energy_above_hull_meV_per_atom": 48, "band_gap_eV": 1.61, "gap_is_direct": false, "least_direct_gap_eV": 1.69, "density_g_per_cm3": 4.28, "volume_Å3_per_atom": 31.31, "magnetic_order": "ferromagnetic", "kind_of_order_is_decided_in_this_method": false, "net_moment_μB_per_formula_unit": 3.0, "formation_energy_with_spin_orbit_eV_per_atom": -1.039, "band_gap_with_spin_orbit_eV": 1.58, "dimensions_of_bonding": 3, "is_polar": false, "nearest_neighbours_Å": {"Cr–Br": 2.5, "Sn–Br": 2.76, "K–Br": 3.25}, "neighbours": {"K": "10 Br (4 at 3.25 to 3.37 and 6 at 3.77 to 3.88 Å) [2 more Br at 4.55 Å]", "Cr": "6 Br (2 at 2.50, 2 at 2.52 and 2 at 2.56 Å) [CrBr₆ octahedron]", "Sn": "6 Br at 2.76 to 3.46 Å [1 more Br at 3.72 Å]", "Br1": "1 Cr at 2.50 Å, 2 Sn at 2.96 and 3.46 Å and 1 K at 3.77 Å", "Br2": "1 Cr at 2.52 Å, 1 Sn at 3.23 Å and 1 K at 3.25 Å", "Br3": "2 Sn at 2.76 and 2.95 Å (101° apart) and 2 K at 3.80 and 3.88 Å", "Br4": "1 Cr at 2.56 Å, 1 Sn at 2.86 Å (Cr–Br–Sn 86°) and 1 K at 3.37 Å"}, "shortest_distances_of_other_pairs_Å": {"Cr–Sn": 3.7}, "lowest_mixture_of_other_formulas": [{"formula": "KSn2Br5", "space_group": "I4/mcm", "share_of_atoms": 0.667, "formation_energy_eV_per_atom": -1.143, "structure_is_from": "the Materials Project"}, {"formula": "CrBr3", "space_group": "R-3", "share_of_atoms": 0.333, "formation_energy_eV_per_atom": -0.996, "structure_is_from": "the Materials Project"}], "energy_above_that_mixture_meV_per_atom": 48}, "structure": {"cell": {"a": 6.917, "b": 6.878, "c": 8.496, "alpha": 89.8, "beta": 109.22, "gamma": 99.6}, "sites": [["K", "1a", 0, 0, 0], ["Cr", "1b", 0, 0, 0.5], ["Sn", "2i", 0.6551, 0.5451, 0.2729], ["Br", "2i", 0.1043, 0.7126, 0.3895], ["Br", "2i", 0.2218, 0.2239, 0.3674], ["Br", "2i", 0.2536, 0.5487, 1.0068], ["Br", "2i", 0.3151, 0.04, 0.7681]], "relaxed_in": "r²SCAN+U+rVV10 (U = 1 eV on Cr)", "before_relaxation": {"source": "a calculated one from the Alexandria database", "space_group": "P-1", "cell": {"a": 6.556, "b": 7.51, "c": 8.767, "alpha": 99.88, "beta": 100.39, "gamma": 95.69}, "sites": [["K", "1a", 0, 0, 0], ["Cr", "1b", 0, 0, 0.5], ["Sn", "2i", 0.4949, 0.6082, 0.2629], ["Br", "2i", 0.131, 0.7084, 0.3875], ["Br", "2i", 0.228, 0.191, 0.3704], ["Br", "2i", 0.2722, 0.6296, 0.9712], ["Br", "2i", 0.2984, 0.0494, 0.7402]]}}, "notes_on_the_results": {"notes": ["DFT reaches this structure both by itself and after a learned potential has taken the relaxation's first steps. No distortion of lower symmetry was looked for, except any that an order of spins or orbitals brings, so the crystal may be unstable against one.", "Another state ties with parallel spins, which are shown by convention.", "The lowest orders that were compared lie within 1 meV per magnetic atom of each other, so in this method the crystal would order only below about 10 K, if at all, unless other pairs of spins couple more strongly.", "The crystal's relaxation moved far from the starting structure.", "Through its 6 Br, Cr shares faces with 2 Sn, and corners with 2 Sn. Through its 6 Br, Sn shares a face with 1 Cr, edges with 2 Sn, and a corner with 1 Cr. That count leaves out K.", "The crystal's strongest bonds, judged by their lengths, formed layers before its relaxation, and now form a three-dimensional network. A bond that joins them, Sn–Br, has shortened from 3.19 to 2.76 Å.", "The magnetic order is undecided, since the lowest states are too close to rank with confidence.", "The gap depends on the order: in r²SCAN+U+rVV10 and on the same k-points, another state, with opposed spins and no net moment, has a gap that is 0.11 eV wider.", "Occupations of the d shells' natural orbitals, out of 1 for each spin, with U = 1 eV on Cr: Cr, majority 0.99 × 3, 0.44, 0.41 and minority 0.27, 0.24, 0.08, 0.07 × 2.", "The band gap runs from the top of the valence bands at the zone-boundary point k = (0, 0.5, −0.5) in the minority spin to the bottom of the conduction bands at a point near k = (0.33, 0, −0.33) in the other. The least direct gap within one spin lies at a point near k = (0.36, 0.06, −0.33). Here k is in the reciprocal axes of the conventional cell."]}, "run_times": {"relaxation_and_ground_state": ["The learned potential PET-OMat, first guess at the structure, which DFT may not use (12 atoms): 13 s on 4 vCPUs (AMD EPYC).", "r²SCAN+U+rVV10 single point, 20 runs (spin-polarised): from 7 s (12 atoms, 24 k-points) to 25 s (24 atoms, 24 k-points, light settings) on 16 vCPUs (Intel Xeon), summing to 4.1 min.", "r²SCAN+U+rVV10 single point, 3 runs (12 atoms, 18 k-points, light settings): from 14 s to 16 s (spin-polarised) on 4 vCPUs (Intel Xeon), summing to 46 s.", "r²SCAN+U+rVV10 relaxation, 8 runs (spin-polarised): from 13 s (12 atoms, 18 k-points, 2 steps) to 70 s (24 atoms, 60 k-points, 2 steps) on 16 vCPUs (Intel Xeon), summing to 4.6 min.", "r²SCAN+U+rVV10 single point with band energies, 3 runs (12 atoms, spin-polarised): from 15 s (18 k-points, bands at 18 k-points) to 48 s (120 k-points, bands at 107 k-points) on 16 vCPUs (Intel Xeon), summing to 1.7 min.", "r²SCAN+U+rVV10+SOC single point with band energies (12 atoms, 18 k-points, bands at 18 k-points): 37 s on 16 vCPUs (Intel Xeon).", "Together these used 3.0 vCPU-hours."]}}